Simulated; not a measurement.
{"formula": "Ba3SbAs", "space_group": "P2_1/c", "property": "electric field gradients and quadrupole couplings", "method": {"name": "r²SCAN+rVV10", "program": "dft", "known_error": "In our tests on 74 crystals, 83 quadrupole couplings of various elements lay typically 10% from the measured ones, and within 25% four times in five, though small ones can be far off."}, "notes": ["The gradients are for atoms at rest. Vzz is the tensor's principal value of largest size. A coupling is the size of eQVzz/h, for the isotope's tabulated quadrupole moment Q (Stone, IAEA, INDC(NDS)-0833, 2021). A site's number counts its element's sites in the structure's order.", "Spin–orbit coupling is left out, which can move the gradients at and beside Sb. In our tests it moved some heavy elements' by next to nothing, and Bi's in Bi₂Se₃ by over half.", "The remaining notes are on the crystal's structure and ground state.", "Without spin–orbit coupling, a narrow gap in r²SCAN+rVV10 of a compound of Sb, Te, Hg or Tl can be too wide as well as too narrow."], "values": {"sites": {"Ba1": {"Vzz_1e21_V_per_m2": 15.3, "asymmetry": 0.49, "isotope": "137Ba", "quadrupole_coupling_size_MHz": 87.3, "highest_NQR_line_MHz": 45.3}, "Ba2": {"Vzz_1e21_V_per_m2": 13.2, "asymmetry": 0.51, "isotope": "137Ba", "quadrupole_coupling_size_MHz": 75.2, "highest_NQR_line_MHz": 39.2}, "Ba3": {"Vzz_1e21_V_per_m2": 8.07, "asymmetry": 0.79, "isotope": "137Ba", "quadrupole_coupling_size_MHz": 46.1, "highest_NQR_line_MHz": 25.3}, "Sb": {"Vzz_1e21_V_per_m2": -3.44, "asymmetry": 0.64, "isotope": "121Sb", "quadrupole_coupling_size_MHz": 45.1, "highest_NQR_line_MHz": 12.7}, "As": {"Vzz_1e21_V_per_m2": 4.91, "asymmetry": 0.69, "Vzz_axis": "at 71° to its shortest bond (to Ba)", "isotope": "75As", "quadrupole_coupling_size_MHz": 37.0, "highest_NQR_line_MHz": 19.9}}}, "structure": {"cell": {"a": 9.745, "b": 9.064, "c": 9.367, "beta": 99.86}, "sites": [["Ba", "4e", 0.0514, 0.0044, 0.2218], ["Ba", "4e", 0.2666, 0.1125, 0.5823], ["Ba", "4e", 0.3735, 0.7071, 0.4804], ["Sb", "4e", 0.4091, 0.0651, 0.2639], ["As", "4e", 0.0625, 0.7168, 0.0168]], "relaxed_in": "r²SCAN+rVV10", "starting_structure": "a calculated one from the Alexandria database"}, "ground_state": {"method": "r²SCAN+rVV10", "program": "dft", "energy_above_hull_meV_per_atom": 28, "magnetic_order": "none"}, "notes_on_the_results": {"notes": ["By Löwdin's projections, As's p orbital along the axis of Vzz holds 1.33 electrons, and the two across it 1.35 each on average. These counts move charge from anions to cations, so they compare only between sites with like neighbours, and to about 0.03 electron. In our tests an imbalance of under 0.2 electron followed the gradient poorly."]}, "run_times": {"this_property": ["r²SCAN+rVV10 single point with electric field gradients (20 atoms, 54 k-points): 29 s on 16 vCPUs (AMD EPYC).", "r²SCAN+rVV10 single point (20 atoms, 54 k-points): 37 s on 16 vCPUs (AMD EPYC).", "Together these used 18 vCPU-minutes."]}}